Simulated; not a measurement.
{"formula": "Cs2ReO3Cl3", "space_group": "Pnma", "property": "spin–orbit splittings at the band edges", "method": {"name": "r²SCAN with spin–orbit coupling", "program": "dft", "known_error": "In our tests on 11 semiconductors with no atom heavier than tellurium, r²SCAN's split-off energies were typically 5% under the measured ones (in Carrier and Wei, arXiv:cond-mat/0403409), while its gaps are usually too narrow, and its spin splittings have had only one test against measurement (Sakano et al., arXiv:1205.3005)."}, "notes": ["The bands, and so the gap, were made self-consistent with spin–orbit coupling, with no atom moved.", "The crystal has an inversion, which with time reversal keeps every level twofold, so no band's spins are split.", "Coordinates of k are in the reciprocal axes of the conventional cell.", "The remaining notes are on the crystal's structure and ground state.", "The gap in r²SCAN+rVV10 is typically 20 to 30% too narrow, by our tests."], "values": {"r²SCAN_gap_without_the_coupling_eV": 2.66, "r²SCAN_gap_with_the_coupling_eV": 2.57, "valence_top_at": "zone-boundary point k = (0.5, 0, 0.5)", "conduction_bottom_at": "Γ", "valence_spin_splitting_meV": 0, "valence_spin_splitting_coefficient_α_eV_Å": 0, "conduction_spin_splitting_meV": 0, "conduction_spin_splitting_coefficient_α_eV_Å": 0}, "structure": {"cell": {"a": 10.477, "b": 6.896, "c": 12.474}, "sites": [["Cs", "4c", 0.0365, 0.25, 0.1783], ["Cs", "4c", 0.3406, 0.25, 0.9086], ["Re", "4c", 0.3136, 0.25, 0.5658], ["O", "4c", 0.4174, 0.25, 0.6723], ["O", "8d", 0.1356, 0.5541, 0.9915], ["Cl", "4c", 0.118, 0.25, 0.4447], ["Cl", "8d", 0.1767, 0.0164, 0.6691]], "relaxed_in": "r²SCAN+rVV10", "starting_structure": "a calculated one from the Materials Project"}, "ground_state": {"method": "r²SCAN+rVV10", "program": "dft", "energy_above_hull_meV_per_atom": 0, "magnetic_order": "none"}, "notes_on_the_results": {"notes": ["Without the coupling, neither edge is a threefold level that lies clear of the other bands, so no split-off energy is given."]}, "run_times": {"this_property": ["r²SCAN single point (36 atoms, 12 k-points): 29 s on 4 vCPUs (AMD EPYC).", "r²SCAN single point (36 atoms, 54 k-points): 17 s on 16 vCPUs (AMD EPYC).", "r²SCAN single point with band energies, 2 runs (36 atoms, 12 k-points): 17 s (bands at 16 k-points) and 29 s (bands at 41 k-points) on 16 vCPUs (AMD EPYC).", "r²SCAN+SOC single point with band energies (36 atoms, 12 k-points, with a search for the band edges over many further k-points): 47 s on 16 vCPUs (AMD EPYC).", "Together these used 31 vCPU-minutes."]}}